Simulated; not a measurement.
{"formula": "Na2LiMnAs2", "space_group": "Ibam", "property": "relaxed structure and formation energy", "method": {"name": "r²SCAN", "program": "dft", "known_error": "On magnetic metals in our tests, it missed measured formation enthalpies by 0.08 eV per atom and volumes by 2% on average. Its competing phases and elements may have used any of our builds. Put on one zero, their energies agreed within 0.13 meV per atom in nine of ten, but about one magnetic run in fifty ended in another state."}, "notes": ["A learned potential took the relaxation's first steps, and DFT finished it. No distortion of lower symmetry was looked for, except any that an order of spins or orbitals brings, so the crystal may be unstable against one.", "The hull is built from a list of measured and predicted phases of these elements, in the same method. Most of those were relaxed by a learned potential and then loosely by DFT, which in a few left the potential's cell as it was.", "In our tests the cohesive energies of 22 transition metals missed by 0.4 eV per atom on average, and a compound carries its elements' errors in proportion.", "The states at the Fermi level are averaged over about 0.1 eV.", "Our list of phases has no other structure of this formula, so none was compared.", "A non-collinear magnetic order, of which none was calculated, may be lower.", "r²SCAN can give a metal moments that are too large, or that the real one lacks, and can choose the wrong order."], "values": {"formation_energy_eV_per_atom": -0.648, "energy_above_hull_meV_per_atom": 24, "cohesive_energy_eV_per_atom": 2.76, "band_gap_eV": 0.0, "states_at_fermi_level_per_eV_per_atom": 0.22, "unenhanced_sommerfeld_coefficient_mJ_per_K2_per_mol_of_atoms": 0.52, "density_g_per_cm3": 3.44, "volume_Å3_per_atom": 20.71, "magnetic_order": "ferromagnetic", "kind_of_order_is_decided_in_this_method": true, "net_moment_μB_per_formula_unit": 4.0, "dimensions_of_bonding": 3, "is_polar": false, "nearest_neighbours_Å": {"Mn–As": 2.51, "Li–As": 2.64, "Na–As": 3.02}, "neighbours": {"Na": "5 As (1 at 3.02, 1 at 3.11 and 3 at 3.17 Å) [NaAs₅ square pyramid]", "Li": "4 As at 2.64 Å and 2 Mn at 2.99 Å [LiAs₄ tetrahedron, angles 105 to 113°]", "Mn": "4 As at 2.51 Å, 2 Li at 2.99 Å and 2 Mn at 3.01 Å [MnAs₄ tetrahedron, angles 106 to 113°]", "As": "2 Mn at 2.51 Å, 2 Li at 2.64 Å and 5 Na (1 at 3.02, 1 at 3.11 and 3 at 3.17 Å)"}, "shortest_distances_of_other_pairs_Å": {"Li–Li": 3.01, "Na–Li": 3.2, "Na–Mn": 3.27, "Na–Na": 3.61}, "lowest_mixture_of_other_formulas": [{"formula": "NaMnAs", "space_group": "P4/nmm", "share_of_atoms": 0.5, "formation_energy_eV_per_atom": -0.683, "structure_is_from": "the Materials Project"}, {"formula": "Na5As4", "space_group": "C2/m", "share_of_atoms": 0.214, "formation_energy_eV_per_atom": -0.527, "structure_is_from": "the Materials Project"}, {"formula": "Li3As", "space_group": "P6_3/mmc", "share_of_atoms": 0.191, "formation_energy_eV_per_atom": -0.823, "structure_is_from": "the Materials Project"}, {"formula": "Na2LiAs", "space_group": "P6_3/mmc", "share_of_atoms": 0.095, "formation_energy_eV_per_atom": -0.645, "structure_is_from": "OQMD"}], "energy_above_that_mixture_meV_per_atom": 24}, "structure": {"cell": {"a": 5.973, "b": 13.826, "c": 6.019}, "sites": [["Na", "8j", 0.2367, 0.1764, 0], ["Li", "4a", 0, 0, 0.25], ["Mn", "4b", 0.5, 0, 0.25], ["As", "8j", 0.2313, 0.3947, 0]], "relaxed_in": "r²SCAN", "before_relaxation": {"source": "a calculated one from the Alexandria database", "space_group": "Ibam", "cell": {"a": 5.968, "b": 13.831, "c": 5.713}, "sites": [["Na", "8j", 0.2347, 0.1751, 0], ["Li", "4a", 0, 0, 0.25], ["Mn", "4b", 0.5, 0, 0.25], ["As", "8j", 0.2213, 0.3978, 0]]}}, "notes_on_the_results": {"notes": ["Through its 5 As, Na shares edges with 8 Na, 2 Li and 2 Mn, and corners with 4 Na (Na–As–Na 143 to 144°), 6 Li and 6 Mn. Through its 4 As, Li shares edges with 4 Na, 2 Li and 2 Mn, and corners with 12 Na and 4 Mn. Through its 4 As, Mn shares edges with 4 Na, 2 Li and 2 Mn, and corners with 12 Na and 4 Li.", "The formation energy is relative to bcc Na, bcc Li, antiferromagnetic δ-Mn (lower in r²SCAN than its usual form) and black As (not its usual form).", "The relaxed crystal is itself among the listed phases, one from Alexandria.", "Its electrons could fill whole bands, but these overlap the next by at least 0.88 eV."]}, "run_times": {"relaxation_and_ground_state": ["The learned potential PET-OMat, first guess at the structure, which DFT may not use (12 atoms): 10 s on 4 vCPUs (Intel Xeon).", "r²SCAN single point, 7 runs (spin-polarised): from 14 s (12 atoms, 48 k-points) to 43 s (24 atoms, 196 k-points) on 4 vCPUs, summing to 2.8 min.", "r²SCAN single point, 8 runs (spin-polarised): from 9 s (24 atoms, 100 k-points, light settings) to 24 s (48 atoms, 60 k-points, light settings) on 16 vCPUs (AMD EPYC), summing to 2.3 min.", "r²SCAN single point (24 atoms, 216 k-points, spin-polarised): 5 s on one H100 GPU.", "r²SCAN relaxation, 2 runs (spin-polarised, 5 steps): 10 s (12 atoms, 160 k-points) and 25 s (24 atoms, 84 k-points) on 16 vCPUs (AMD EPYC).", "r²SCAN single point with band energies, 3 runs (12 atoms, 432 k-points, spin-polarised): from 37 s (bands at 11 k-points) to 65 s (bands at 169 k-points) on 4 vCPUs, summing to 2.5 min.", "Together these used 67 vCPU-minutes and 5 s of an H100."]}}